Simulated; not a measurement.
{"material": "amorphous Ge₄₈Se₃₂Te₂₀", "nominal_atomic_percent": {"Ge": 48.0, "Se": 32.0, "Te": 20.0}, "how_its_cells_were_made": "A learned potential (a NEP) cooled 6 melts of about 100 atoms (starting temperature 1200 K) at 0.7 to 2.1 K/ps, under 0.3 GPa, and another, PET-MAD, annealed them. VASP, in r²SCAN+rVV10 without spin, then relaxed each glass's atoms and volume at 0 K. The melts were cooled under a load, which was chosen to bring six trial glasses near their measured densities. So fast a quench leaves more disorder than a real glass has, and the composition may really crystallise or unmix.", "cell": "Number 6 of 6. One cell's values scatter about the glass's.", "atoms_in_the_cell": {"Ge": 48, "Se": 32, "Te": 20}, "structure": {"method": "A learned potential's quench, last relaxed in r²SCAN+rVV10 by our DFT code.", "cubic_cell_side_angstrom": 14.17, "positions_angstrom": {"Ge": [[12.68, 6.0, 10.42], [13.94, 9.7, 2.12], [9.14, 6.85, 10.72], [1.78, 7.47, 8.63], [5.59, 2.38, 8.11], [2.27, 4.81, 14.03], [7.96, 10.18, 9.61], [9.54, 5.89, 3.28], [12.6, 8.91, 8.98], [11.63, 7.34, 3.63], [0.28, 10.25, 12.01], [6.4, 5.46, 12.58], [7.15, 1.42, 0.13], [1.2, 12.84, 9.15], [1.07, 13.58, 13.15], [12.54, 3.65, 6.0], [10.15, 10.97, 3.14], [13.48, 11.9, 1.19], [7.47, 4.45, 1.98], [5.07, 2.09, 4.25], [1.95, 3.45, 9.62], [7.1, 12.89, 2.5], [3.18, 1.93, 6.16], [8.91, 2.98, 9.89], [13.72, 1.7, 8.1], [6.66, 12.23, 12.91], [3.16, 11.15, 0.54], [10.62, 1.78, 3.59], [11.63, 13.96, 5.89], [14.02, 4.02, 2.61], [7.6, 13.92, 9.46], [4.87, 12.86, 6.72], [3.64, 10.59, 3.24], [9.1, 12.68, 13.63], [6.93, 10.51, 1.69], [3.45, 5.8, 7.82], [2.39, 4.1, 2.31], [9.56, 6.33, 8.36], [13.76, 3.39, 12.85], [11.04, 9.93, 7.17], [4.86, 6.91, 1.39], [10.26, 13.49, 9.74], [11.82, 3.1, 1.75], [4.39, 9.12, 7.11], [11.54, 9.62, 4.75], [3.68, 5.9, 3.52], [1.02, 10.43, 6.59], [1.66, 0.21, 5.02]], "Se": [[7.13, 6.73, 0.5], [10.24, 12.26, 7.48], [6.83, 0.22, 7.12], [12.5, 3.67, 10.87], [12.2, 8.26, 1.49], [0.04, 13.63, 6.95], [2.78, 9.22, 5.27], [5.85, 10.1, 13.71], [1.41, 12.95, 1.53], [8.52, 12.13, 4.4], [7.23, 8.18, 11.0], [14.09, 5.5, 13.92], [6.65, 1.85, 10.37], [12.7, 1.71, 14.14], [0.03, 8.16, 7.1], [5.33, 6.97, 6.98], [8.84, 4.72, 11.78], [8.95, 0.93, 12.85], [11.25, 1.71, 7.41], [5.64, 4.52, 4.09], [10.26, 3.96, 4.77], [13.03, 12.18, 13.05], [11.89, 5.75, 8.16], [13.73, 10.69, 4.41], [3.06, 9.46, 9.09], [9.17, 9.68, 1.37], [4.14, 4.69, 9.77], [0.82, 6.71, 10.69], [13.55, 11.04, 9.75], [2.45, 11.65, 12.21], [3.22, 1.9, 2.57], [5.95, 3.49, 0.05]], "Te": [[1.84, 8.71, 1.02], [11.32, 7.63, 11.95], [5.92, 11.96, 10.34], [9.85, 11.35, 11.33], [10.37, 5.03, 0.84], [4.79, 12.99, 3.96], [11.48, 13.09, 2.29], [9.0, 8.24, 6.71], [7.91, 4.44, 7.8], [3.65, 6.82, 13.1], [3.22, 1.1, 8.77], [5.07, 14.02, 14.0], [7.98, 1.65, 2.64], [6.37, 10.63, 6.62], [13.8, 0.45, 10.48], [13.84, 6.06, 4.29], [2.11, 2.71, 12.36], [5.69, 8.8, 3.24], [1.97, 4.29, 6.31], [13.76, 1.78, 4.19]]}}, "density": {"method": "The volume that VASP's r²SCAN+rVV10 gave after the learned potential's quench.", "known_error": "It was about 4% under the measured density in 32 chalcogenide glasses and films.", "g_per_cm3": 5.0}, "thermal_conductivity": {"method": "Calculated by the harmonic theory of Allen and Feldman, in r²SCAN+rVV10 without spin, by our plane-wave PAW DFT code. That relaxed the cell's atoms again at its volume, to 0.003 eV/Å, and found its force constants by perturbation theory, at 300 eV and Γ. They were interpolated to 4×4×4 wavevectors, with the long-ranged forces of the Born charges. A mode's diffusivity sums its couplings to the others by the heat flux, and we gave that sum's delta function a Gaussian's standard deviation of 0.37 meV, which is four spacings of the lower half of the modes. The modes have Bose–Einstein statistics, and the structure is frozen at every temperature. Anharmonicity, the long free paths of sound waves, any electrons' heat and a film's interfaces are left out.", "known_error": "It usually reads low, and it failed its check on changes. For about 35 chalcogenide glasses and films at room temperature, it gave a median of about 0.75 of the measured value, and 0.6 to 1.15 for eight in ten. Most bulk selenides read about 0.7, as did Ge₂Sb₂Te₅, the best-measured film, while one laboratory's films and two Te-rich glasses mostly read high. It followed the changes among bulk Ge–Ga–Se glasses, but among like tellurides it did worse than assuming none. Other temperatures are unchecked, and many such glasses soften or crystallise below 600 K.", "at_300_k_w_per_m_k": 0.175, "along_x_y_and_z_at_300_k_w_per_m_k": [0.164, 0.179, 0.182], "by_temperature_w_per_m_k": {"100 K": 0.159, "150 K": 0.168, "200 K": 0.172, "250 K": 0.174, "300 K": 0.175, "400 K": 0.176, "500 K": 0.177, "600 K": 0.177}}, "dielectric_response": {"method": "Perturbation theory in r²SCAN+rVV10 by our DFT code, on one shifted k-point, with the ions' part from the harmonic modes at Γ. One soft mode can dominate that part in a cell.", "known_error": "These weren't checked against measurements, and defect levels in a quenched cell's gap can inflate them. In 99 chalcogenide cells the electronic constant was a median 6% above that of a method in VASP, and the static one 9%. In this cell, the program warned that the k-points may be too few for this response.", "electronic_dielectric_constant": 13.2, "static_dielectric_constant": 29.6, "mean_born_charges_e": {"Ge": 2.09, "Se": -2.08, "Te": -1.7}}, "notes_on_the_results": {"remarks": ["1 of the 6 melts showed Bragg peaks at first, and ended amorphous only when cooled again, faster."]}, "run_times": ["r²SCAN+rVV10 relaxation, perturbation theory with a field and Allen–Feldman sums in our DFT code (100 atoms): 1,195 s on 16 vCPUs (AMD EPYC)."]}